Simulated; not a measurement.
{"formula": "Ti2GaAl3", "space_group": "Cmmm", "property": "relaxed structure and formation energy", "method": {"name": "r²SCAN", "program": "dft", "known_error": "On alloys and other crystals with few anions or none in our tests, it missed measured formation enthalpies by 0.05 eV per atom and volumes by 1.5% on average. Its competing phases and elements may have used one too. Put on one zero, their energies agreed within 0.13 meV per atom in nine of ten, but about one magnetic run in fifty ended in another state."}, "notes": ["A learned potential took the relaxation's first steps, and DFT finished it. No distortion of lower symmetry was looked for, except any that an order of spins or orbitals brings, so the crystal may be unstable against one.", "The hull is built from a list of measured and predicted phases of these elements, in the same method. Most of those were relaxed by a learned potential and then loosely by DFT, which in a few left the potential's cell as it was.", "In our tests the cohesive energies of 22 transition metals missed by 0.4 eV per atom on average, and a compound carries its elements' errors in proportion.", "The states at the Fermi level are averaged over about 0.1 eV.", "A label such as Al1 counts that element's sites, in the structure's order.", "The formation energy is relative to ω-Ti (lower in r²SCAN than its usual form), α-Ga and fcc Al.", "Our list of phases has no other structure of this formula, so none was compared."], "values": {"formation_energy_eV_per_atom": -0.475, "energy_above_hull_meV_per_atom": 1, "cohesive_energy_eV_per_atom": 4.31, "band_gap_eV": 0.0, "states_at_fermi_level_per_eV_per_atom": 0.4, "unenhanced_sommerfeld_coefficient_mJ_per_K2_per_mol_of_atoms": 0.95, "density_g_per_cm3": 4.36, "volume_Å3_per_atom": 15.63, "magnetic_order": "none", "dimensions_of_bonding": 3, "is_polar": false, "nearest_neighbours_Å": {"Al–Al": 2.67, "Ti–Ga": 2.7, "Ti–Al": 2.74}, "neighbours": {"Ti": "2 Ga at 2.70 Å, 8 Al (2 at 2.74, 4 at 2.79 and 2 at 2.88 Å) and 2 Ti at 3.01 Å [cuboctahedron]", "Ga": "4 Ti at 2.70 Å and 8 Al (4 at 2.78 and 4 at 2.91 Å) [cuboctahedron]", "Al1": "4 Ti at 2.74 Å, 4 Ga at 2.78 Å and 4 Al at 2.87 Å [cuboctahedron]", "Al2": "4 Al (2 at 2.67 and 2 at 2.87 Å), 6 Ti (4 at 2.79 and 2 at 2.88 Å) and 2 Ga at 2.91 Å [cuboctahedron]"}, "shortest_distances_of_other_pairs_Å": {"Ga–Ga": 3.88}, "lowest_mixture_of_other_formulas": [{"formula": "TiAl2", "space_group": "I4_1/amd", "share_of_atoms": 0.5, "formation_energy_eV_per_atom": -0.471, "structure_is_from": "the Materials Project"}, {"formula": "TiGaAl", "space_group": "I4_1/amd", "share_of_atoms": 0.5, "formation_energy_eV_per_atom": -0.481, "structure_is_from": "OQMD"}], "energy_above_that_mixture_meV_per_atom": 1}, "structure": {"cell": {"a": 3.877, "b": 12.133, "c": 3.987}, "sites": [["Ti", "4i", 0, 0.3451, 0], ["Ga", "2a", 0, 0, 0], ["Al", "2c", 0.5, 0, 0.5], ["Al", "4j", 0, 0.1743, 0.5]], "relaxed_in": "r²SCAN", "before_relaxation": {"source": "a guess, made by putting other elements into another crystal's structure, and relaxing or resizing it with learned potentials", "space_group": "Cmmm", "cell": {"a": 3.869, "b": 12.159, "c": 3.979}, "sites": [["Ti", "4i", 0, 0.3448, 0], ["Ga", "2a", 0, 0, 0], ["Al", "2c", 0.5, 0, 0.5], ["Al", "4j", 0, 0.1742, 0.5]]}}, "notes_on_the_results": {"notes": ["The relaxed crystal is itself among the listed phases, one built by analogy with a form of Ti₂VAl₃.", "No lower state came from starting with parallel or opposed spins."]}, "run_times": {"relaxation_and_ground_state": ["The learned potential PET-MAD, first guess at the structure, which DFT may not use (6 atoms): 11 s on 4 vCPUs (AMD EPYC).", "r²SCAN single point, 13 runs: from 6 s (6 atoms, 378 k-points, light settings) to 16 s (12 atoms, 200 k-points, spin-polarised, light settings) on 4 vCPUs (AMD EPYC), summing to 2.1 min.", "r²SCAN single point (12 atoms, 270 k-points, spin-polarised, light settings): 9 s on 16 vCPUs (AMD EPYC).", "r²SCAN relaxation (6 atoms, 400 k-points, 6 steps): 12 s on 4 vCPUs (AMD EPYC).", "r²SCAN relaxation (6 atoms, 972 k-points, 4 steps): 8 s on 16 vCPUs (AMD EPYC).", "r²SCAN single point with band energies (6 atoms, 480 k-points, bands at 369 k-points): 7 s on 16 vCPUs (AMD EPYC).", "Together these used 17 vCPU-minutes."]}}